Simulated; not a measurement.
{"formula": "AlSeBr7", "space_group": "Pc", "property": "band gap under pressure", "method": {"name": "r²SCAN+rVV10, from cells of slightly less and more volume with the shape and atoms relaxed, at 0 K", "program": "dft", "known_error": "In our tests of r²SCAN on nine mostly stiff crystals without moments, the gap's dE/d ln V was on average 1.0 eV from the measured one and its dE/dP 7 meV per GPa, though a soft crystal's error per GPa can be many times that."}, "notes": ["Its molecules, chains or layers are only weakly bound to one another, so the modulus, and any slope per GPa, is rough.", "The remaining notes are on the crystal's structure and ground state.", "In a crystal of molecules, the gap in r²SCAN+rVV10 was typically 35 to 45% narrower than by G₀W₀ in our tests."], "caution": "Some of these results are doubtful; see the notes after them.", "structure": {"cell": {"a": 6.518, "b": 6.451, "c": 14.577, "beta": 100.82}, "sites": [["Al", "2a", 0, 0.0077, 0], ["Se", "2a", 0.2798, 0.4243, 0.1636], ["Br", "2a", 0.1295, 0.3717, 0.7658], ["Br", "2a", 0.3354, 0.125, 1.0008], ["Br", "2a", 0.4755, 0.1948, 0.271], ["Br", "2a", 0.5508, 0.3637, 0.6339], ["Br", "2a", 0.7816, 0.15, 0.8721], ["Br", "2a", 0.904, 0.1239, 0.1368], ["Br", "2a", 0.9749, 0.348, 0.4909]], "relaxed_in": "r²SCAN+rVV10", "starting_structure": "a measured one from the Crystallography Open Database"}, "values": {"gap_slope_with_pressure_meV_per_GPa": null, "gap_slope_with_log_volume_eV": null, "least_direct_gap_slope_with_log_volume_eV": -0.18, "hydrostatic_bulk_modulus_GPa": 11.3}, "ground_state": {"method": "r²SCAN+rVV10", "program": "dft", "energy_above_hull_meV_per_atom": 0, "band_gap_eV": 2.42, "magnetic_order": "none"}, "notes_on_the_results": {"notes": ["With 2% less and more volume (steps of 0.02 in ln V), and the shape and atoms relaxed, the pressure changes by +0.24 and −0.21 GPa, which is a bulk modulus of 11.3 GPa. Each 1% of volume changes a by 0.29%, b by 0.17% and c by 0.52%, and the angles too.", "The r²SCAN+rVV10 gap changes by −13 meV when squeezed and by −5 meV when stretched. Those make no single slope, as the top of the valence bands moves to another k-point when squeezed. The squeezed side alone gives a dE/d ln V of 0.63 eV and the stretched side −0.25, and neither counts as a result.", "The least direct gap changes by +3 meV when squeezed and by −5 meV when stretched, so its dE/d ln V is −0.18 eV and its dE/dP is 15.9 meV per GPa.", "A slope of under 1 eV in the volume is within the method's error, so even its sign is unsure."]}, "run_times": {"this_property": ["r²SCAN+rVV10 relaxation in a fixed cell, 9 runs (18 atoms, 72 k-points): from 14 s (1 step) to 54 s (4 steps) on 16 vCPUs (AMD EPYC), summing to 4.9 min.", "r²SCAN+rVV10 single point with band energies, 3 runs (18 atoms): from 15 s (18 k-points, bands at 48 k-points) to 19 s (24 k-points, bands at 48 k-points) on 16 vCPUs (AMD EPYC), summing to 52 s.", "Together these used 93 vCPU-minutes."]}}